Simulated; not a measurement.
{"formula": "Sr2ZnSi2", "space_group": "C2/m", "property": "magnetic moments under pressure", "method": {"name": "r²SCAN, from cells of slightly less and more volume with the shape and atoms relaxed, at 0 K", "program": "dft", "known_error": "In our tests of r²SCAN on three strongly magnetic metals, the net moment's fall with pressure was within 12% of the measured one in two of them, but three times too small in YFe₂, and in 29 crystals whose d ln m/d ln V was 1 or more, another meta-GGA found no magnetic order in half, and typically differed by a factor of two in the rest."}, "caution": "The crystal's structure or ground state is in some doubt; see the notes after the results.", "structure": {"cell": {"a": 11.661, "b": 4.39, "c": 10.982, "beta": 115.15}, "sites": [["Sr", "4i", 0.108, 0, 0.4052], ["Sr", "4i", 0.2837, 0, 0.8483], ["Zn", "4i", 0.447, 0, 0.1859], ["Si", "4i", 0.0349, 0, 0.9131], ["Si", "4i", 0.402, 0, 0.3928]], "relaxed_in": "r²SCAN", "starting_structure": "a calculated one from the Alexandria database"}, "values": {"log_moment_slope_with_log_volume": 0.87, "hydrostatic_bulk_modulus_GPa": 46.8}, "ground_state": {"method": "r²SCAN", "program": "dft", "energy_above_hull_meV_per_atom": 70, "magnetic_order": "ferromagnetic"}, "notes_on_the_results": {"notes": ["With 2% less and more volume (steps of 0.02 in ln V), and the shape and atoms relaxed, in the same magnetic order, the pressure changes by +0.98 and −0.90 GPa, which is a bulk modulus of 46.8 GPa. Each 1% of volume changes a by 0.40%, b by 0.30% and c by 0.25%, and the angles too.", "The integral of the spin density's size, which is 0.08 μB per atom, changes by −1.82% when squeezed and by +1.65% when stretched, so d ln m/d ln V is 0.87. The net moment changes by −0.003 and +0.003 μB per formula unit.", "The remaining notes are on the crystal's structure and ground state.", "DFT often gives a metal weak moments that the real one lacks, so this one's may not be real."]}, "run_times": {"this_property": ["r²SCAN relaxation in a fixed cell, 7 runs (10 atoms, 400 k-points, spin-polarised): from 21 s (2 steps) to 1.7 min (5 steps) on 16 vCPUs, summing to 6.4 min."]}}